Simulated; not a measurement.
{"material": "amorphous SiO₂/largely crystalline HfO₂ with an oxide layer of 50% Hg and 50% Zr", "family": "dipole layers between amorphous silica and largely crystalline hafnia", "design": {"dopant": "Zr", "codopant": "Hg", "share": 50}, "added_cations_1e14_per_cm2": {"Hg": 3.63, "Zr": 3.63}, "method": "Learned potentials made this structure. NEP89 quenched the two films, and PET-MAD relaxed them, and then, with every mass set to 25 u, melted the middle of the stack at 5000 K, held it at 3200 K for 4.5 ps, cooled it to 1400 K in 9 ps and then to 100 K, and relaxed it. r²SCAN at 500 eV (PAW, Γ point, dipole correction) then relaxed it for up to 12 steps, towards 0.12 eV/Å. Atoms tagged 0 stayed where the potentials put them, and those tagged 2 moved as one body. The undoped stacks' and crystalline oxides' values were calculated beforehand in the DFT code, with the same PAW files. A threshold shift is the vacuum step of a blank, which is the same stack with a layer of HfO₂, less this stack's.", "check_against_measurements": "This method missed its check: for six elements, differences between mean shifts were 0.32 V off, where 0.25 was allowed and predicting no change gives 0.44. That supports a large change's direction, and not its size. The other quantities are unchecked. No measured shift was compared for Hg. No measured shift was compared for Zr.", "limits": "There is no silicon channel, gate metal or fixed charge, and the layer was put at the interface by hand. The potentials have no explicit long-range electrostatics. PET-MAD's energies favour large dipoles more than r²SCAN's do, so it probably exaggerates differences between layers. The slab's free faces can set its gap. The melt's height is fixed by an assumed volume for each oxide, which the added thickness mostly repeats.", "note": "This is one small glass. Its step scatters from glass to glass by 0.6 to 1.2 V, depending on the layer, so only the mean of many is a prediction. A state's shares are as the DFT code divides it among the atoms, and another division would give other shares.", "zero_of_the_shifts": "The blank only adds HfO₂ to HfO₂, which should shift nothing, yet its vacuum step lies 0.26 ± 0.05 V from that of the stack with no layer, for an unknown cause. So the zero of these shifts is unsure by about that much, and those from the blank were mostly more negative than the measured ones.", "r2SCAN": {"vacuum_step_hafnia_less_silica_eV": -0.596, "slab_gap_eV": 0.73, "highest_filled_state_shares": {"Si": 0.0, "O": 0.92, "Hf": 0.04, "Zr": 0.01, "Hg": 0.04}, "lowest_empty_state_shares": {"Si": 0.01, "O": 0.47, "Hf": 0.0, "Zr": 0.02, "Hg": 0.5}, "threshold_shift_V": -0.877, "largest_force_left_eV_per_angstrom": 0.816, "dopants": {"Hg": {"effective_coordination_number": 2.07, "oxygen_bond_angstrom": 2.245, "share_of_its_oxygens_on_Si": 0.44, "share_of_its_oxygens_on_Hf": 0.11}, "Zr": {"effective_coordination_number": 5.31, "oxygen_bond_angstrom": 2.089, "share_of_its_oxygens_on_Si": 0.32, "share_of_its_oxygens_on_Hf": 0.47}}, "Si_O_Si_bridges": 44, "oxygens_on_one_Si": 8, "O_O_bonds": 1}, "structure_from_the_learned_potentials": {"cell_angstrom": [10.5, 10.5, 29.0], "elements": "Si Si O O O O O Si O O Si O O O Si O O O Si O O Si Si O O O O Si O O O O Si O Si O Si O Si O O O O O Si O Si Si Si O O Si Si O O O O O O Si O O O O O Si O Si Si O Si O O O O Hf O Hf Hf Hf O O O O O O Hf Hf Hf O O O Hf Hf Hf O O O O O Hf O O O O Hf Hf O O Hf O Hf O O O Hf Hf O O O Hf Hf O O Hf O Hf Hf O Hf O Hf O O O O O O O O O O O O O O O Zr Hg O Zr O O Hg O Hg Zr O Hg Zr O O O O", "tags": "00011101010000001100100100011011000111101101111110000000010110110001011022212212211211211212211211212222111122221212121212111122212211111111222211111111111111111111", "positions_angstrom": [[7.484, 8.54, 6.141], [7.099, 0.85, 6.13], [1.597, 6.34, 5.799], [3.481, 2.258, 12.68], [4.886, 4.306, 11.992], [7.701, 1.093, 14.009], [4.735, 9.194, 8.808], [2.011, 10.348, 10.952], [6.748, 2.186, 5.263], [8.431, 9.84, 11.845], [2.865, 2.581, 6.266], [6.34, 3.605, 7.374], [8.898, 7.745, 6.188], [1.711, 3.65, 5.829], [1.023, 4.974, 6.44], [5.766, 0.5, 7.029], [2.376, 4.664, 12.52], [7.166, 5.364, 12.168], [5.43, 6.338, 5.904], [4.28, 2.982, 5.626], [6.77, 2.727, 11.094], [6.027, 9.98, 8.28], [9.657, 0.68, 7.96], [9.144, 1.752, 10.97], [5.428, 6.012, 7.52], [2.886, 7.628, 7.756], [1.308, 4.886, 8.042], [3.708, 3.822, 12.998], [1.143, 5.806, 10.459], [9.919, 5.189, 6.248], [6.647, 0.339, 9.538], [8.227, 3.837, 14.244], [6.574, 5.019, 8.156], [10.076, 2.051, 8.754], [5.82, 3.424, 5.833], [0.635, 3.258, 11.119], [5.956, 1.415, 10.565], [3.878, 4.106, 14.54], [1.766, 4.404, 11.062], [6.456, 7.503, 5.475], [2.335, 1.196, 10.104], [9.618, 4.461, 9.521], [7.07, 8.876, 7.689], [3.784, 6.164, 16.589], [6.353, 4.303, 11.273], [6.326, 4.876, 9.729], [7.815, 2.428, 14.909], [4.096, 0.771, 12.84], [9.404, 0.119, 10.85], [3.097, 2.569, 7.865], [2.08, 8.963, 5.669], [1.762, 10.338, 6.5], [2.645, 7.499, 6.151], [8.332, 1.097, 7.149], [2.472, 10.2, 7.944], [7.482, 9.965, 5.329], [10.321, 6.966, 8.199], [2.466, 8.982, 10.139], [4.007, 6.961, 5.462], [0.283, 5.591, 9.096], [2.884, 10.304, 12.316], [2.395, 1.121, 5.745], [9.4, 10.19, 9.232], [2.909, 3.815, 10.09], [0.201, 0.15, 6.829], [9.241, 6.435, 7.078], [7.943, 5.784, 7.769], [9.922, 2.903, 10.109], [3.154, 8.936, 8.677], [0.452, 10.282, 11.314], [3.232, 2.374, 9.446], [5.884, 4.93, 5.177], [5.773, 4.226, 21.807], [5.775, 7.726, 21.8], [8.3, 0.732, 22.001], [0.223, 7.81, 19.644], [8.298, 7.73, 21.998], [4.516, 0.726, 23.384], [5.74, 0.849, 19.696], [9.766, 4.228, 23.396], [3.046, 7.723, 21.991], [4.016, 2.123, 16.782], [1.739, 4.208, 18.27], [0.526, 0.739, 21.803], [9.684, 9.696, 14.758], [1.679, 6.003, 20.179], [4.518, 4.224, 23.39], [8.13, 2.597, 18.109], [2.825, 9.477, 18.161], [5.806, 2.478, 23.764], [6.771, 4.208, 17.928], [0.522, 4.226, 21.813], [9.766, 7.729, 23.385], [8.273, 5.981, 18.111], [0.249, 4.196, 19.592], [3.367, 2.472, 23.819], [9.277, 7.748, 18.156], [9.679, 2.21, 19.39], [0.558, 9.481, 23.747], [4.178, 4.345, 18.089], [1.935, 9.477, 22.28], [0.524, 7.725, 21.802], [3.05, 0.729, 21.994], [3.368, 9.474, 23.805], [9.761, 9.605, 19.76], [0.429, 0.649, 19.716], [5.618, 4.259, 19.66], [4.466, 2.605, 19.886], [8.617, 5.984, 23.818], [9.77, 0.73, 23.387], [5.777, 0.736, 21.805], [1.93, 2.476, 22.293], [6.577, 7.836, 14.141], [5.806, 9.477, 23.752], [6.721, 9.646, 15.763], [7.182, 5.978, 22.289], [2.992, 2.447, 18.494], [8.298, 4.229, 22.01], [6.048, 5.707, 15.391], [3.368, 5.979, 23.815], [5.754, 7.608, 19.673], [7.185, 9.481, 22.288], [1.658, 2.449, 20.192], [9.342, 4.258, 18.085], [5.391, 0.697, 16.102], [7.016, 2.549, 20.12], [4.515, 7.723, 23.379], [1.93, 5.973, 22.292], [8.619, 9.48, 23.816], [2.959, 6.072, 18.607], [0.557, 5.981, 23.764], [7.182, 2.48, 22.295], [6.53, 9.472, 20.111], [3.635, 7.225, 15.609], [1.794, 9.449, 20.135], [1.617, 0.729, 18.05], [7.021, 5.958, 20.071], [1.589, 7.726, 18.086], [4.275, 9.564, 16.703], [8.65, 2.13, 16.28], [8.618, 2.479, 23.823], [5.806, 5.978, 23.756], [0.558, 2.476, 23.766], [3.047, 4.225, 22.007], [3.955, 0.377, 19.055], [8.873, 7.42, 13.515], [6.58, 1.125, 17.897], [4.988, 4.172, 16.174], [0.39, 7.663, 13.374], [4.466, 5.903, 20.001], [7.818, 5.843, 14.326], [9.711, 5.996, 19.765], [5.356, 0.58, 11.81], [5.374, 7.007, 12.298], [6.239, 2.622, 15.482], [2.916, 7.512, 12.977], [7.939, 9.552, 13.848], [3.99, 7.979, 18.87], [9.482, 8.795, 16.499], [5.61, 7.86, 15.994], [8.578, 6.143, 16.135], [4.559, 0.415, 14.3], [6.486, 7.279, 17.793], [4.767, 2.031, 9.673]]}, "structure_after_r2SCAN": {"cell_angstrom": [10.5, 10.5, 29.0], "elements": "Si Si O O O O O Si O O Si O O O Si O O O Si O O Si Si O O O O Si O O O O Si O Si O Si O Si O O O O O Si O Si Si Si O O Si Si O O O O O O Si O O O O O Si O Si Si O Si O O O O Hf O Hf Hf Hf O O O O O O Hf Hf Hf O O O Hf Hf Hf O O O O O Hf O O O O Hf Hf O O Hf O Hf O O O Hf Hf O O O Hf Hf O O Hf O Hf Hf O Hf O Hf O O O O O O O O O O O O O O O Zr Hg O Zr O O Hg O Hg Zr O Hg Zr O O O O", "tags": "00011101010000001100100100011011000111101101111110000000010110110001011022212212211211211212211211212222111122221212121212111122212211111111222211111111111111111111", "positions_angstrom": [[7.484, 8.54, 6.141], [7.099, 0.85, 6.13], [1.597, 6.34, 5.799], [3.775, 2.326, 12.683], [4.991, 4.524, 11.925], [8.216, 1.14, 13.896], [4.735, 9.194, 8.808], [2.136, 10.381, 11.01], [6.748, 2.186, 5.263], [8.537, 9.801, 11.75], [2.865, 2.581, 6.266], [6.34, 3.605, 7.374], [8.898, 7.745, 6.188], [1.711, 3.65, 5.829], [1.023, 4.974, 6.44], [5.766, 0.5, 7.029], [2.48, 4.646, 12.533], [7.404, 5.234, 12.141], [5.43, 6.338, 5.904], [4.28, 2.982, 5.626], [6.802, 2.684, 11.13], [6.027, 9.98, 8.28], [9.657, 0.68, 7.96], [9.23, 1.752, 10.988], [5.428, 6.012, 7.52], [2.886, 7.628, 7.756], [1.308, 4.886, 8.042], [3.876, 3.898, 12.988], [1.194, 5.802, 10.461], [9.919, 5.189, 6.248], [6.708, 0.334, 9.503], [8.82, 3.822, 14.116], [6.574, 5.019, 8.156], [10.076, 2.051, 8.754], [5.82, 3.424, 5.833], [0.729, 3.254, 11.096], [6.003, 1.394, 10.517], [4.242, 4.251, 14.487], [1.851, 4.411, 11.062], [6.456, 7.503, 5.475], [2.457, 1.216, 10.149], [9.649, 4.463, 9.555], [7.07, 8.876, 7.689], [4.353, 6.24, 16.498], [6.498, 4.273, 11.237], [6.398, 4.874, 9.733], [8.332, 2.454, 14.826], [4.275, 0.785, 12.856], [9.522, 0.132, 10.816], [3.097, 2.569, 7.865], [2.08, 8.963, 5.669], [1.762, 10.338, 6.5], [2.645, 7.499, 6.151], [8.332, 1.097, 7.149], [2.472, 10.2, 7.944], [7.482, 9.965, 5.329], [10.321, 6.966, 8.199], [2.556, 9.014, 10.187], [4.007, 6.961, 5.462], [0.3, 5.596, 9.104], [2.97, 10.381, 12.412], [2.395, 1.121, 5.745], [9.476, 10.17, 9.224], [3.004, 3.842, 10.094], [0.201, 0.15, 6.829], [9.241, 6.435, 7.078], [7.943, 5.784, 7.769], [9.988, 2.909, 10.109], [3.154, 8.936, 8.677], [0.56, 10.303, 11.324], [3.307, 2.398, 9.433], [5.884, 4.93, 5.177], [6.358, 4.275, 21.698], [6.36, 7.776, 21.691], [8.885, 0.782, 21.892], [0.79, 7.844, 19.546], [8.882, 7.78, 21.889], [5.101, 0.775, 23.275], [6.307, 0.893, 19.599], [10.351, 4.278, 23.287], [3.631, 7.772, 21.882], [4.557, 2.205, 16.648], [2.301, 4.265, 18.181], [1.11, 0.788, 21.694], [10.186, 9.652, 14.537], [2.237, 6.06, 20.063], [5.102, 4.273, 23.281], [8.675, 2.649, 18.025], [3.344, 9.522, 18.117], [6.391, 2.527, 23.655], [7.32, 4.248, 17.795], [1.107, 4.276, 21.704], [10.351, 7.778, 23.276], [8.828, 6.012, 18.066], [0.813, 4.24, 19.505], [3.952, 2.521, 23.71], [9.896, 7.747, 17.979], [10.234, 2.253, 19.287], [1.143, 9.53, 23.638], [4.735, 4.4, 17.979], [2.519, 9.526, 22.171], [1.109, 7.774, 21.693], [3.635, 0.778, 21.885], [3.952, 9.523, 23.696], [10.332, 9.622, 19.624], [0.966, 0.695, 19.628], [6.182, 4.304, 19.565], [5.029, 2.655, 19.778], [9.201, 6.033, 23.709], [10.354, 0.779, 23.278], [6.362, 0.786, 21.696], [2.515, 2.526, 22.184], [6.799, 7.931, 13.859], [6.39, 9.526, 23.643], [7.204, 9.624, 15.601], [7.767, 6.028, 22.18], [3.537, 2.486, 18.422], [8.882, 4.279, 21.901], [6.531, 5.717, 15.213], [3.952, 6.028, 23.706], [6.312, 7.667, 19.599], [7.77, 9.53, 22.179], [2.222, 2.499, 20.068], [9.895, 4.298, 17.989], [5.86, 0.747, 16.046], [7.584, 2.592, 19.976], [5.1, 7.773, 23.27], [2.515, 6.023, 22.183], [9.204, 9.529, 23.707], [3.519, 6.125, 18.542], [1.141, 6.03, 23.655], [7.767, 2.529, 22.186], [7.087, 9.522, 19.978], [4.136, 7.27, 15.544], [2.367, 9.502, 20.012], [2.168, 0.776, 17.95], [7.592, 6.006, 19.928], [2.159, 7.766, 17.976], [4.832, 9.553, 16.617], [9.167, 2.156, 16.181], [9.203, 2.528, 23.714], [6.391, 6.027, 23.647], [1.143, 2.525, 23.658], [3.631, 4.274, 21.898], [4.532, 0.449, 18.897], [9.124, 7.449, 13.401], [7.089, 1.178, 17.752], [5.468, 4.184, 16.077], [0.595, 7.769, 13.043], [5.031, 5.947, 19.898], [8.317, 5.743, 14.285], [10.269, 6.045, 19.669], [5.417, 0.506, 11.723], [5.656, 6.691, 12.634], [6.737, 2.667, 15.322], [3.148, 7.465, 13.237], [8.33, 9.63, 13.774], [4.557, 8.042, 18.792], [10.036, 8.805, 16.33], [6.088, 7.903, 15.992], [9.049, 6.168, 16.026], [4.89, 0.463, 14.272], [7.028, 7.313, 17.684], [4.854, 2.069, 9.624]]}, "run_times": ["melt and quench of 2 cells with the learned potential PET-MAD, 64 runs (164 atoms): 2,432 to 6,068 s each on 4 vCPUs (AMD EPYC, Intel Xeon).", "r²SCAN relaxation, 117 runs (164 atoms): 139 to 2,108 s each on 16 vCPUs (AMD EPYC, Intel Xeon).", "HSE06 single point, 2 runs (164 atoms): 415 to 482 s each on 16 vCPUs (AMD EPYC)."]}